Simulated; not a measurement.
{"formula": "Sr2Bi2O5", "space_group": "P2_1/m", "property": "Bader charges", "method": {"name": "r²SCAN, with Bader's analysis of the density", "program": "our DFT code", "known_error": "In our tests on over 100 crystals, our DFT code's and VASP's mean charges of an element differed by 0.01 e in the median, and by about 0.3 e at most, in perchlorates, where our DFT code's match a calculation with all the electrons."}, "notes": ["Sites are numbered by element in the order of the structure's list, and are given only where an element's atoms differ by 0.05 e or more.", "A Bader charge is not an oxidation state: in a salt it's usually smaller, and in an alloy it also counts how the atoms share the space.", "Our own script averages the atoms' charges, and gives any maximum of the density on a bond between two like atoms of a non-metal or metalloid to those atoms.", "The values leave out spin–orbit coupling."], "values": {"mean_charges_e": {"Sr": 1.63, "Bi": 1.65, "O": -1.31}, "charges_of_unlike_sites_e": {"O1": -1.26, "O2": -1.33, "O3": -1.33}, "mean_basin_volumes_Å3": {"Sr": 17.6, "Bi": 24.2, "O": 17.4}}, "structure": {"cell": {"a": 7.433, "b": 6.186, "c": 7.666, "beta": 104.49}, "sites": [["Sr", "2e", 0.1058, 0.25, 0.1495], ["Sr", "2e", 0.1325, 0.25, 0.6579], ["Bi", "2e", 0.617, 0.25, 0.0364], ["Bi", "2e", 0.6333, 0.25, 0.5256], ["O", "2e", 0.5162, 0.25, 0.7518], ["O", "4f", 0.1719, 0.5106, 0.4091], ["O", "4f", 0.1865, 0.5106, 0.9276]], "relaxed_in": "r²SCAN", "starting_structure": "a calculated one from the Materials Project"}, "ground_state": {"method": "r²SCAN", "program": "our DFT code", "energy_above_hull_meV_per_atom": 0, "magnetic_order": "none"}, "notes_on_the_results": {"notes": ["The remaining notes are on the crystal's structure and ground state.", "Without spin–orbit coupling, a wide gap in r²SCAN of an oxide of Bi is typically within about 10% of the measured edge of absorption."]}, "run_times": {"this_property": ["Our DFT code, r²SCAN single point with Bader charges (18 atoms, 120 k-points): 10 s on 16 vCPUs (AMD EPYC)."]}}